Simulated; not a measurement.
{"molecule": "4-MeC6H4NH2", "what": "How 4-methylaniline ionises, takes up an electron and breaks into ions, in the gas", "formula": "C7H9N", "smiles": "Nc1ccc(C)cc1", "about": "Each species is calculated as one molecule in vacuum, in its lowest form found. Molecules are chosen to fill series, and some have never been made.", "series": ["The ions of the anilines 4-XC6H4NH2, in the gas", "Ions by the loss of H from the anilines 4-XC6H4NH2, in the gas", "Ions by the loss of NH2 from the anilines 4-XC6H4NH2, in the gas", "Ions by the loss of all but C6H6N (SMILES Nc1cc[c]cc1) from the anilines 4-XC6H4NH2, in the gas"], "method": {"program": "PySCF 2.15.1, with density fitting. Our own code converges most of its orbitals, by direct minimisation, moves the atoms, and does some of its sums in a faster order.", "structures": "Relaxed in ωB97X-D3(BJ) and def2-TZVP (def2-SVP on C and H past 12 atoms), with core potentials beyond Kr, and with diffuse s and p functions for an anion. Differences of its forces gave the harmonic vibrations. Hirshfeld's charges and spins rest on spherical, spin-restricted Hartree–Fock atoms in their ground configurations, with fractional fillings.", "search": "A neutral's shapes, conformers and spins were searched with the learned potential OrbMol-v2, and then with DFT. Each ion was relaxed in its likely spins, first in def2-SVP, from the neutral's structure, from forms that the potential proposed and, with up to 8 atoms, from stretched and bent ones. It's the lowest form that any start reached, even if its bonds changed. Other isomers weren't searched for, and may lie lower.", "energies": "Differences of single points on those structures, with all electrons and scalar relativity (X2C), in x2c-TZVPPall with diffuse s, p and d functions (on H, x2c-TZVPall with a diffuse s). Each electronic state is the lowest found in ωB97X-D3(BJ), and the other methods start from it. Open shells are unrestricted, and so is a singlet where that was found to lower it. The main method is ωB97M-V, whose VV10 term is added after convergence, and B2GP-PLYP is a double hybrid. Each species has the spin that is lowest in ωB97M-V, unless all three other functionals put another lower. PBE0, and r²SCAN more so, tend to spread a hole or an extra electron too widely, which makes such ions too stable. An anion counts only if it holds its electron, in ωB97M-V and at its own structure, since the energy of one that doesn't depends on the basis.", "CCSD(T)": "On BHandHLYP's determinant of the same state, in x2c-QZVPPall with diffuse s to f functions (on H, x2c-TZVPPall with diffuse s and p). The empty orbitals are cut to the natural ones with fillings over about 10⁻⁴, and MP2 adds the rest. The valence is correlated, with the outer core of groups 1 to 12 and the filled d shell of groups 13 and 14. It isn't extrapolated to a complete basis.", "shared_terms": "Every method's value includes the same spin–orbit shift, from two-component X2C with Boettger's screening, in a split-valence basis, with 30% exact and 70% non-collinear Slater exchange, whose spin part is scaled where a transition metal's spin would otherwise change. In tests that scaling itself lowered a state by up to 0.14 eV (2% of an ionisation energy), and which states had it isn't recorded. The shift can also miss much of a degenerate level's lowering, which matters most in small radicals of heavy metals. Adiabatic values and thresholds are for 0 K, with the same unscaled zero-point energies. Vertical ones have none. An affinity is positive where the anion lies below the neutral.", "neutrals_whose_search_was_refined_in_PBE0-D3(BJ)_in_dft": ["NH2", "CH3"]}, "checks_against_measurements": ["On 58 measured vertical ionisation energies of main-group molecules (all closed-shell, and mostly halides, hydrides and organics), ωB97M-V is off by a mean of 0.14 eV (1.3%), which passes the limit of 3% that was set beforehand, as do its trends. Its mean signed error is -0.7%, and its largest is 0.64 eV. Its differences between related molecules are 8% off, and 123 of the 123 that are clearly not zero have the right sign. The other methods' mean errors are PBE0-D3(BJ) 2.6% on 58, r²SCAN-D4 3.9% on 58, B2GP-PLYP-D3(BJ) 1.5% on 58, CCSD(T) 0.8% on 57.", "On 34 measured adiabatic ionisation energies of main-group molecules (mostly small hydrides, halides and alkyls, and none of Ga, In, Sn or Zn), ωB97M-V is off by a mean of 0.16 eV (1.6%), which passes the limit of 3% that was set beforehand, as do its trends. Its mean signed error is -1.5%, and its largest is 0.49 eV. Its differences between related molecules are 6% off, and 62 of the 63 that are clearly not zero have the right sign. The other methods' mean errors are PBE0-D3(BJ) 2.0% on 52, r²SCAN-D4 2.6% on 52, B2GP-PLYP-D3(BJ) 1.4% on 52, CCSD(T) 0.7% on 52. Cases that ωB97M-V was probably fitted to don't count for it.", "On 16 measured thresholds of dissociative ionisation (of halomethanes, three hydrides and three carbonyls), ωB97M-V is off by a mean of 0.25 eV (2.1%), which passes the limit of 3% that was set beforehand, as do its trends. Its mean signed error is -2.1%, and its largest is 0.86 eV. Its differences between related molecules are 8% off, and 20 of the 21 that are clearly not zero have the right sign. The other methods' mean errors are PBE0-D3(BJ) 0.8% on 16, r²SCAN-D4 2.1% on 16, B2GP-PLYP-D3(BJ) 4.0% on 16, CCSD(T) 1.0% on 14.", "Vertical affinities and the other thresholds have no check of their own."], "check_of_the_search": "120 of these molecules, of up to 25 atoms, were drawn at random and calculated again from other starts, with twice the search. Of 63 main-group ones, 59 kept their ionisation energies and adiabatic affinity within 0.05 eV (about 0.5% of an ionisation energy), and in 1 a value changed by over 0.2 eV or only one search found the ion. Of 57 with a transition metal, 54 kept their ionisation energies and adiabatic affinity within 0.05 eV (about 0.5% of an ionisation energy), and in none a value changed by over 0.2 eV or only one search found the ion.", "check_in_a_second_code": "Psi4 1.11 repeated ωB97M-V's single points for 56 small molecules drawn at random, from its own first guess and with no search for the electronic state. Of 99 adiabatic ionisation energies and affinities, 88 agree within 0.02 eV (about 0.2% of an ionisation energy, or 1% of an affinity), and 9 differ by over 0.1 eV. In 8 of those Psi4's total energies are the higher, as they would be if it stopped in a higher state. The median difference is 0.3 meV. ", "doubts": ["Some of these results are doubtful; see the notes after them."], "ionisation": {"vertical_ionisation_energy": {"eV": {"ωB97M-V": 7.65, "PBE0-D3(BJ)": 7.56, "r²SCAN-D4": 7.47, "B2GP-PLYP-D3(BJ)": 7.71, "CCSD(T)": 7.79}, "agreement": "They agree on its sign, and span 0.32 eV (4% of ωB97M-V's).", "of_which_eV": {"spin–orbit": 0.0}}, "adiabatic_ionisation_energy": {"eV": {"ωB97M-V": 7.29, "PBE0-D3(BJ)": 7.21, "r²SCAN-D4": 7.15, "B2GP-PLYP-D3(BJ)": 7.38, "CCSD(T)": 7.45}, "agreement": "They agree on its sign, and span 0.30 eV (4% of ωB97M-V's).", "of_which_eV": {"zero-point": 0.01, "spin–orbit": 0.0}}, "the_ion's_relaxation_from_the_neutral's_structure_in_ωB97M-V_eV": -0.37, "the_orbital_that_is_emptied_in_ωB97M-V": {"percent_on": {"C 2p": 70, "N 2p": 25}, "rms_radius_Å": 2.1, "without_that_electron_it_is_a": "doublet"}}, "attachment": {"notes": ["At the neutral's structure, 4-MeC6H4NH2⁻ isn't bound in these calculations, so no vertical affinity is given.", "No form of 4-MeC6H4NH2⁻ was found that holds its electron and lies less than 1 eV above 4-MeC6H4NH2, in ωB97X-D3(BJ) and without zero-point energy."]}, "breaking": {"a_threshold_is": "The least energy that an electron has to bring, for two parts at rest in their lowest forms. An ion can appear later than that, since no barrier or rate of breaking is calculated, and attachment happens only at the molecule's resonances, which aren't calculated either. A negative threshold means that the step gives out energy. To break a bond into neutrals or an ion pair, an electron usually has to excite the molecule first, which can take several eV more than the energy given. Only the breaks that are listed were calculated, and another, such as one within a ligand or the loss of H2 or HX, may need less.", "breaks": [{"parts": [{"species": "C7H8N (SMILES Cc1ccc([NH])cc1)", "spins": {"C7H8N (SMILES Cc1ccc([NH])cc1)": "doublet", "C7H8N⁺ (from the SMILES Cc1ccc([NH])cc1)": "singlet", "C7H8N⁻ (from the SMILES Cc1ccc([NH])cc1)": "singlet"}, "in_ωB97M-V_eV": {"adiabatic ionisation energy": 7.55, "adiabatic electron affinity": 1.44}}, {"species": "H", "name": "hydrogen atom", "spins": {"H": "doublet", "H⁺": "singlet", "H⁻": "singlet"}, "in_ωB97M-V_eV": {"adiabatic ionisation energy": 13.45, "adiabatic electron affinity": 0.76}}], "thresholds": [{"bond dissociation energy at 0 K": "4-MeC6H4NH2 → C7H8N (SMILES Cc1ccc([NH])cc1) + H", "eV": {"ωB97M-V": 3.83, "PBE0-D3(BJ)": 3.71, "r²SCAN-D4": 3.64, "B2GP-PLYP-D3(BJ)": 3.93, "CCSD(T)": 3.83}, "agreement": "They agree on its sign, and span 0.29 eV (8% of ωB97M-V's).", "of_which_eV": {"zero-point": -0.37, "spin–orbit": 0.0}}, {"dissociative ionisation": "e⁻ + 4-MeC6H4NH2 → C7H8N⁺ (from the SMILES Cc1ccc([NH])cc1) + H + 2 e⁻", "eV": {"ωB97M-V": 11.38, "PBE0-D3(BJ)": 11.38, "r²SCAN-D4": 11.34, "B2GP-PLYP-D3(BJ)": 11.32, "CCSD(T)": 11.4}, "agreement": "They agree on its sign, and span 0.08 eV (1% of ωB97M-V's).", "of_which_eV": {"zero-point": -0.33, "spin–orbit": 0.0}, "dissociation_energy_of_4-MeC6H4NH2⁺_into_these_in_ωB97M-V_eV": 4.09}, {"dissociative ionisation": "e⁻ + 4-MeC6H4NH2 → C7H8N (SMILES Cc1ccc([NH])cc1) + H⁺ + 2 e⁻", "eV": {"ωB97M-V": 17.28, "PBE0-D3(BJ)": 17.35, "r²SCAN-D4": 17.24, "B2GP-PLYP-D3(BJ)": 17.51, "CCSD(T)": 17.43}, "agreement": "They agree on its sign, and span 0.27 eV (2% of ωB97M-V's).", "of_which_eV": {"zero-point": -0.37, "spin–orbit": 0.0}, "dissociation_energy_of_4-MeC6H4NH2⁺_into_these_in_ωB97M-V_eV": 9.99}, {"dissociative attachment": "e⁻ + 4-MeC6H4NH2 → C7H8N⁻ (from the SMILES Cc1ccc([NH])cc1) + H", "eV": {"ωB97M-V": 2.39, "PBE0-D3(BJ)": 2.33, "r²SCAN-D4": 2.25, "B2GP-PLYP-D3(BJ)": 2.32, "CCSD(T)": 2.32}, "agreement": "They agree on its sign, and span 0.14 eV (6% of ωB97M-V's).", "of_which_eV": {"zero-point": -0.4, "spin–orbit": 0.0}}, {"dissociative attachment": "e⁻ + 4-MeC6H4NH2 → C7H8N (SMILES Cc1ccc([NH])cc1) + H⁻", "eV": {"ωB97M-V": 3.07, "PBE0-D3(BJ)": 3.13, "r²SCAN-D4": 2.96, "B2GP-PLYP-D3(BJ)": 3.42, "CCSD(T)": 3.11}, "agreement": "They agree on its sign, and span 0.46 eV (15% of ωB97M-V's).", "of_which_eV": {"zero-point": -0.37, "spin–orbit": 0.0}}, {"ion pair": "e⁻ + 4-MeC6H4NH2 → C7H8N⁺ (from the SMILES Cc1ccc([NH])cc1) + H⁻ + e⁻", "eV": {"ωB97M-V": 10.62, "PBE0-D3(BJ)": 10.8, "r²SCAN-D4": 10.66, "B2GP-PLYP-D3(BJ)": 10.81, "CCSD(T)": 10.68}, "agreement": "They agree on its sign, and span 0.19 eV (2% of ωB97M-V's).", "of_which_eV": {"zero-point": -0.33, "spin–orbit": 0.0}}]}, {"parts": [{"species": "C7H7 (SMILES Cc1cc[c]cc1)", "spins": {"C7H7 (SMILES Cc1cc[c]cc1)": "doublet", "C7H7⁺ (from the SMILES Cc1cc[c]cc1)": "singlet", "C7H7⁻ (from the SMILES Cc1cc[c]cc1)": "singlet"}, "in_ωB97M-V_eV": {"adiabatic ionisation energy": 7.94, "adiabatic electron affinity": 1.09}}, {"species": "NH2", "name": "amino radical", "spins": {"NH2": "doublet", "NH2⁺": "triplet", "NH2⁻": "singlet"}, "in_ωB97M-V_eV": {"adiabatic ionisation energy": 11.11, "adiabatic electron affinity": 0.67}}], "thresholds": [{"bond dissociation energy at 0 K": "4-MeC6H4NH2 → C7H7 (SMILES Cc1cc[c]cc1) + NH2", "eV": {"ωB97M-V": 4.5, "PBE0-D3(BJ)": 4.42, "r²SCAN-D4": 4.18, "B2GP-PLYP-D3(BJ)": 4.44, "CCSD(T)": 4.4}, "agreement": "They agree on its sign, and span 0.32 eV (7% of ωB97M-V's).", "of_which_eV": {"zero-point": -0.29, "spin–orbit": 0.0}}, {"dissociative ionisation": "e⁻ + 4-MeC6H4NH2 → C7H7⁺ (from the SMILES Cc1cc[c]cc1) + NH2 + 2 e⁻", "eV": {"ωB97M-V": 12.44, "PBE0-D3(BJ)": 12.52, "r²SCAN-D4": 12.27, "B2GP-PLYP-D3(BJ)": 12.46, "CCSD(T)": 12.5}, "agreement": "They agree on its sign, and span 0.25 eV (2% of ωB97M-V's).", "of_which_eV": {"zero-point": -0.35, "spin–orbit": 0.0}, "dissociation_energy_of_4-MeC6H4NH2⁺_into_these_in_ωB97M-V_eV": 5.16}, {"dissociative ionisation": "e⁻ + 4-MeC6H4NH2 → C7H7 (SMILES Cc1cc[c]cc1) + NH2⁺ + 2 e⁻", "eV": {"ωB97M-V": 15.61, "PBE0-D3(BJ)": 15.51, "r²SCAN-D4": 15.26, "B2GP-PLYP-D3(BJ)": 15.52, "CCSD(T)": 15.53}, "agreement": "They agree on its sign, and span 0.35 eV (2% of ωB97M-V's).", "of_which_eV": {"zero-point": -0.35, "spin–orbit": 0.0}, "dissociation_energy_of_4-MeC6H4NH2⁺_into_these_in_ωB97M-V_eV": 8.32}, {"dissociative attachment": "e⁻ + 4-MeC6H4NH2 → C7H7⁻ (from the SMILES Cc1cc[c]cc1) + NH2", "eV": {"ωB97M-V": 3.41, "PBE0-D3(BJ)": 3.53, "r²SCAN-D4": 3.34, "B2GP-PLYP-D3(BJ)": 3.4, "CCSD(T)": 3.3}, "agreement": "They agree on its sign, and span 0.23 eV (7% of ωB97M-V's).", "of_which_eV": {"zero-point": -0.34, "spin–orbit": 0.0}}, {"dissociative attachment": "e⁻ + 4-MeC6H4NH2 → C7H7 (SMILES Cc1cc[c]cc1) + NH2⁻", "eV": {"ωB97M-V": 3.83, "PBE0-D3(BJ)": 3.88, "r²SCAN-D4": 3.64, "B2GP-PLYP-D3(BJ)": 3.79, "CCSD(T)": 3.68}, "agreement": "They agree on its sign, and span 0.24 eV (6% of ωB97M-V's).", "of_which_eV": {"zero-point": -0.3, "spin–orbit": 0.0}}, {"ion pair": "e⁻ + 4-MeC6H4NH2 → C7H7⁺ (from the SMILES Cc1cc[c]cc1) + NH2⁻ + e⁻", "eV": {"ωB97M-V": 11.77, "PBE0-D3(BJ)": 11.98, "r²SCAN-D4": 11.74, "B2GP-PLYP-D3(BJ)": 11.81, "CCSD(T)": 11.78}, "agreement": "They agree on its sign, and span 0.24 eV (2% of ωB97M-V's).", "of_which_eV": {"zero-point": -0.36, "spin–orbit": 0.0}}]}, {"parts": [{"species": "C6H6N (SMILES Nc1cc[c]cc1)", "spins": {"C6H6N (SMILES Nc1cc[c]cc1)": "doublet", "C6H6N⁺ (from the SMILES Nc1cc[c]cc1)": "triplet", "C6H6N⁻ (from the SMILES Nc1cc[c]cc1)": "singlet"}, "in_ωB97M-V_eV": {"adiabatic ionisation energy": 7.54, "adiabatic electron affinity": 1.03}}, {"species": "CH3", "name": "methyl radical", "spins": {"CH3": "doublet", "CH3⁺": "singlet", "CH3⁻": "singlet"}, "in_ωB97M-V_eV": {"adiabatic ionisation energy": 9.74, "adiabatic electron affinity": 0.05}}], "thresholds": [{"bond dissociation energy at 0 K": "4-MeC6H4NH2 → C6H6N (SMILES Nc1cc[c]cc1) + CH3", "eV": {"ωB97M-V": 4.48, "PBE0-D3(BJ)": 4.36, "r²SCAN-D4": 4.06, "B2GP-PLYP-D3(BJ)": 4.41, "CCSD(T)": 4.41}, "agreement": "They agree on its sign, and span 0.42 eV (9% of ωB97M-V's).", "of_which_eV": {"zero-point": -0.29, "spin–orbit": 0.0}}, {"dissociative ionisation": "e⁻ + 4-MeC6H4NH2 → C6H6N⁺ (from the SMILES Nc1cc[c]cc1) + CH3 + 2 e⁻", "eV": {"ωB97M-V": 12.02, "PBE0-D3(BJ)": 11.86, "r²SCAN-D4": 11.53, "B2GP-PLYP-D3(BJ)": 12.06, "CCSD(T)": 12.11}, "agreement": "They agree on its sign, and span 0.58 eV (5% of ωB97M-V's).", "of_which_eV": {"zero-point": -0.28, "spin–orbit": 0.0}, "dissociation_energy_of_4-MeC6H4NH2⁺_into_these_in_ωB97M-V_eV": 4.73}, {"dissociative ionisation": "e⁻ + 4-MeC6H4NH2 → C6H6N (SMILES Nc1cc[c]cc1) + CH3⁺ + 2 e⁻", "eV": {"ωB97M-V": 14.21, "PBE0-D3(BJ)": 14.35, "r²SCAN-D4": 14.21, "B2GP-PLYP-D3(BJ)": 14.18, "CCSD(T)": 14.22}, "agreement": "They agree on its sign, and span 0.17 eV (1% of ωB97M-V's).", "of_which_eV": {"zero-point": -0.25, "spin–orbit": 0.0}, "dissociation_energy_of_4-MeC6H4NH2⁺_into_these_in_ωB97M-V_eV": 6.93}, {"dissociative attachment": "e⁻ + 4-MeC6H4NH2 → C6H6N⁻ (from the SMILES Nc1cc[c]cc1) + CH3", "eV": {"ωB97M-V": 3.45, "PBE0-D3(BJ)": 3.55, "r²SCAN-D4": 3.3, "B2GP-PLYP-D3(BJ)": 3.43, "CCSD(T)": 3.36}, "agreement": "They agree on its sign, and span 0.25 eV (7% of ωB97M-V's).", "of_which_eV": {"zero-point": -0.34, "spin–orbit": 0.0}}, {"dissociative attachment": "e⁻ + 4-MeC6H4NH2 → C6H6N (SMILES Nc1cc[c]cc1) + CH3⁻", "eV": {"ωB97M-V": 4.43, "PBE0-D3(BJ)": 4.43, "r²SCAN-D4": 4.19, "B2GP-PLYP-D3(BJ)": 4.46, "CCSD(T)": 4.36}, "agreement": "They agree on its sign, and span 0.27 eV (6% of ωB97M-V's).", "of_which_eV": {"zero-point": -0.32, "spin–orbit": 0.0}}, {"ion pair": "e⁻ + 4-MeC6H4NH2 → C6H6N⁺ (from the SMILES Nc1cc[c]cc1) + CH3⁻ + e⁻", "eV": {"ωB97M-V": 11.97, "PBE0-D3(BJ)": 11.93, "r²SCAN-D4": 11.66, "B2GP-PLYP-D3(BJ)": 12.11, "CCSD(T)": 12.06}, "agreement": "They agree on its sign, and span 0.45 eV (4% of ωB97M-V's).", "of_which_eV": {"zero-point": -0.31, "spin–orbit": 0.0}}]}], "notes": ["In ωB97M-V the lowest dissociative ionisation here is e⁻ + 4-MeC6H4NH2 → C7H8N⁺ (from the SMILES Cc1ccc([NH])cc1) + H + 2 e⁻, at 11.38 eV. It's the lowest in the other methods too.", "In ωB97M-V the lowest dissociative attachment here is e⁻ + 4-MeC6H4NH2 → C7H8N⁻ (from the SMILES Cc1ccc([NH])cc1) + H, at 2.39 eV. It's the lowest in the other methods too."]}, "structures": [{"species": "4-MeC6H4NH2", "spin": "singlet", "starts_relaxed": {"by the learned potential": 24, "by DFT": 1}, "in_ωB97X-D3(BJ)": {"parts": [{"part": "NH2", "count": 1, "distances_Å": {"N–H": [1.008, 1.008]}, "Hirshfeld_charge_e": 0.04}, {"part": "C", "count": 1, "distances_Å": {"N–C": 1.402}, "Hirshfeld_charge_e": 0.03}, {"part": "CH", "count": 1, "distances_Å": {"C–C": 1.402, "C–H": 1.095}, "Hirshfeld_charge_e": -0.03}, {"part": "CH", "count": 2, "distances_Å": {"C–C": 1.394, "C–H": 1.095}, "Hirshfeld_charge_e": 0.0}, {"part": "C", "count": 1, "distances_Å": {"C–C": [1.4, 1.511]}, "Hirshfeld_charge_e": -0.03}, {"part": "CH3", "count": 1, "distances_Å": {"C–H": [1.101, 1.101, 1.104]}, "Hirshfeld_charge_e": 0.03}, {"part": "CH", "count": 1, "distances_Å": {"C–C": [1.393, 1.402], "C–H": 1.095}, "Hirshfeld_charge_e": -0.03}], "zero_point_energy_eV": 3.967, "atoms_Å": "N 0.000 0.000 0.000; C -1.386 -0.209 -0.016; C -2.261 0.725 0.557; C -3.640 0.536 0.493; C -4.201 -0.580 -0.140; C -5.698 -0.763 -0.234; C -3.317 -1.508 -0.707; C -1.936 -1.332 -0.651; H 0.555 -0.838 -0.087; H 0.330 0.589 0.749; H -1.853 1.609 1.057; H -4.299 1.280 0.952; H -6.092 -0.349 -1.178; H -6.216 -0.253 0.592; H -5.974 -1.828 -0.203; H -3.719 -2.396 -1.205; H -1.272 -2.074 -1.105"}}, {"species": "4-MeC6H4NH2⁺", "spin": "doublet", "⟨S²⟩_in_ωB97M-V": 0.78, "starts_relaxed": {"by the learned potential": 40, "by DFT": 2}, "in_ωB97X-D3(BJ)": {"parts": [{"part": "NH2", "count": 1, "distances_Å": {"N–H": [1.011, 1.011]}, "Hirshfeld_charge_e": 0.33, "Hirshfeld_spin": 0.28}, {"part": "C", "count": 1, "distances_Å": {"N–C": 1.329}, "Hirshfeld_charge_e": 0.11, "Hirshfeld_spin": 0.13}, {"part": "CH", "count": 1, "distances_Å": {"C–C": 1.437, "C–H": 1.093}, "Hirshfeld_charge_e": 0.08, "Hirshfeld_spin": 0.15}, {"part": "CH", "count": 1, "distances_Å": {"C–C": 1.37, "C–H": 1.093}, "Hirshfeld_charge_e": 0.08, "Hirshfeld_spin": -0.01}, {"part": "C", "count": 1, "distances_Å": {"C–C": [1.426, 1.492]}, "Hirshfeld_charge_e": 0.08, "Hirshfeld_spin": 0.27}, {"part": "CH3", "count": 1, "distances_Å": {"C–H": [1.099, 1.099, 1.106]}, "Hirshfeld_charge_e": 0.15, "Hirshfeld_spin": 0.07}, {"part": "CH", "count": 1, "distances_Å": {"C–C": 1.426, "C–H": 1.093}, "Hirshfeld_charge_e": 0.08, "Hirshfeld_spin": -0.01}, {"part": "CH", "count": 1, "distances_Å": {"C–C": [1.369, 1.437], "C–H": 1.093}, "Hirshfeld_charge_e": 0.08, "Hirshfeld_spin": 0.14}], "zero_point_energy_eV": 3.981, "atoms_Å": "N 0.000 0.000 0.000; C -1.317 -0.158 -0.080; C -2.199 0.818 0.498; C -3.555 0.642 0.409; C -4.112 -0.494 -0.248; C -5.591 -0.655 -0.368; C -3.228 -1.457 -0.818; C -1.869 -1.307 -0.744; H 0.637 -0.676 -0.400; H 0.407 0.802 0.463; H -1.777 1.690 1.004; H -4.227 1.383 0.850; H -5.928 -0.190 -1.313; H -6.124 -0.154 0.452; H -5.882 -1.715 -0.405; H -3.650 -2.331 -1.321; H -1.196 -2.049 -1.181"}}], "notes_on_the_results": {"doubts": ["In the reference determinant of B2GP-PLYP-D3(BJ), C7H8N (SMILES Cc1ccc([NH])cc1) is a mixture of spins (⟨S²⟩ is 0.98, against 0.75 for a pure doublet), which makes B2GP-PLYP-D3(BJ) less sure."]}, "run_times": ["search over shapes, conformers and spins, with the learned potential OrbMol-v2, 4 runs (13 to 17 atoms): 27 to 39 s each on 4 vCPUs (AMD EPYC).", "ωB97X-D3(BJ) relaxations of a neutral species, with its vibrations, and its single points in four functionals and with spin–orbit coupling, and its ions at that structure, its Hartree–Fock orbitals and its dipole in small fields, in PySCF, 4 runs (13 to 17 atoms): 469 to 672 s each on 8 vCPUs (AMD EPYC).", "CCSD(T) in a quadruple-zeta basis, in PySCF, 21 runs (13 to 17 atoms): 245 to 6,456 s each on 16 vCPUs (AMD EPYC, Intel Xeon).", "search over the ions' shapes, conformers and spins, with the learned potential OrbMol-v2, 6 runs (3 to 17 atoms): 16 to 122 s each on 4 vCPUs (AMD EPYC).", "ωB97X-D3(BJ) relaxations of a cation, with its vibrations, and its single points in four functionals and with spin–orbit coupling, in PySCF, 4 runs (13 to 17 atoms): 309 to 473 s each on 8 vCPUs (AMD EPYC, Intel Xeon).", "ωB97X-D3(BJ) relaxations of an anion, in PySCF (17 atoms): 82 s on 8 vCPUs (AMD EPYC).", "ωB97X-D3(BJ) relaxations of an anion, with its vibrations, and its single points in four functionals and with spin–orbit coupling, in PySCF, 3 runs (13 to 16 atoms): 328 to 618 s each on 8 vCPUs (AMD EPYC).", "ωB97X-D3(BJ) relaxations of a neutral species, with its vibrations, and its single points in four functionals and with spin–orbit coupling, and its ions at that structure, its Hartree–Fock orbitals and its dipole in small fields, in PySCF, 3 runs (1 to 4 atoms): 6 to 36 s each on 4 vCPUs (AMD EPYC).", "CCSD(T) in a quadruple-zeta basis, in PySCF, 9 runs (1 to 4 atoms): 4 to 14 s each on 4 vCPUs (AMD EPYC).", "ωB97X-D3(BJ) relaxations of a cation, with its vibrations, and its single points in four functionals and with spin–orbit coupling, in PySCF, 3 runs (1 to 4 atoms): 4 to 22 s each on 4 vCPUs (AMD EPYC).", "ωB97X-D3(BJ) relaxations of an anion, with its vibrations, and its single points in four functionals and with spin–orbit coupling, in PySCF, 3 runs (1 to 4 atoms): 4 to 29 s each on 4 vCPUs (AMD EPYC)."]}